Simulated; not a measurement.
{"formula": "PtAlO4", "space_group": "I4_1md", "property": "lattice thermal conductivity", "of": {"temperature_K": 300}, "method": {"name": "the phonons' Boltzmann equation with three-phonon, four-phonon and isotope scattering but none by electrons or spins, and wave-like tunnelling between branches, on forces from r²SCAN", "program": "The DFT code, phono3py 4.13 and FourPhonon 1.3, with our own scripts for the force constants", "known_error": "In our test on six metals, against the lattice's part in published calculations that have the electrons' scattering, three came within 15% and three were about 2 to 4 times too high, and four carbides and nitrides that we checked for their high values were 4 to 9 times too high."}, "notes": ["The conductivity is a mean over directions, for the perfect lattice as it is at 0 K, whether or not that survives to this temperature.", "The force constants were fitted to the forces in 118 randomly displaced supercells, without the long-range forces of Born charges, which need a gap.", "The forces are those of the ferromagnetic state that was calculated, at 0 K. Heat that the spins carry is left out, and so is their scattering of phonons. That scattering would lower the lattice's part, above all where the spins are disordered.", "In r²SCAN the crystal has no gap, or one of under 0.1 eV. Heat that electrons carry, which is most of a good metal's, is left out, and so is their scattering of phonons. In our test, InAs, InSb and black phosphorus, whose calculated gaps are under 0.1 eV, came within 13% of their measured conductivities. Cu, TiC and θ-TaN came within 15% of the lattice's part in published calculations that have that scattering, but W was 4 times as high. Al was about 2 to 3.5 times as high as published even without it. TiN, HfN, TaC and NbC, which were checked for their high values, were 4 to 9 times as high as published lattice parts.", "The strongest bonds set the cubic forces' share, which says little of a loosely held atom.", "The carriers' medians are weighted by the heat that each mode carries, and that of the free path needn't be the product of the other two. These medians follow whichever modes still carry the heat, so more scattering can raise them.", "Branches are counted from the lowest at each wavevector.", "The phonons' mesh has 686 wavevectors, and a listed mode's share of the heat is that of all its equivalent wavevectors together. The modes nearest Γ also stand for the longer waves that the mesh misses, so their shares, and those of the lowest frequencies, depend on the mesh.", "Tunnelling between branches is in the conductivity, and is left out of the shares of the heat and of the medians.", "The grains' walls are taken to scatter every phonon.", "The crystal is taken as perfectly ordered, and any mixing of its elements on one kind of site, as in a solid solution, would usually lower the conductivity, and greatly if their masses differ widely.", "An element's sites are numbered in the order in which the structure lists them.", "The heat capacity and the diffusivity too are the vibrations' alone.", "The supercells' electrons are smeared by 0.2 eV, which weakens any anomaly that comes from the Fermi surface.", "Wavevectors q are in the reciprocal axes of the conventional cell.", "The values leave out spin–orbit coupling.", "The remaining notes are on the crystal's structure and ground state.", "Without a U, r²SCAN can turn an insulating oxide or halide with moments into a metal.", "r²SCAN can give a metal moments that are too large, or that the real one lacks, and can choose the wrong order."], "values": {"conductivity_W_per_m_K": 41, "conductivity_by_axis_W_per_m_K": {"a": 40, "b": 40, "c": 44}, "isotopically_pure_conductivity_W_per_m_K": 42, "conductivity_in_100_nm_grains_W_per_m_K": 17, "frequency_below_which_heat_is_carried_in_100_nm_grains_cm-1": {"50%": 120, "90%": 260}, "percent_of_heat_by_the_lowest_three_branches_in_100_nm_grains": 72, "lattice_thermal_diffusivity_mm2_per_s": 14, "isochoric_heat_capacity_MJ_per_m3_K": 2.86, "heat_carriers": {"median_free_path_nm": 140, "median_speed_km_per_s": 3.7, "median_lifetime_ps": 34, "percent_of_heat_capacity_that_carries_half_the_heat": 1.2}, "frequency_below_which_heat_is_carried_cm-1": {"50%": 85, "90%": 187}, "percent_of_heat_by_frequency_cm-1": {"0 to 25": 5, "25 to 50": 17, "50 to 75": 18, "75 to 100": 18, "100 to 125": 17, "125 to 150": 8, "150 to 175": 4, "175 to 200": 4, "200 to 225": 2, "225 to 250": 1, "over 250": 5}, "percent_of_heat_by_branch": {"1": 41, "2": 22, "3": 24, "4": 2, "5": 2, "6": 1, "7 to 36": 8}, "modes_that_carry_the_most_heat": [{"branch": 1, "at": "q = (1/7, 0, 0)", "equivalent_wavevectors": 4, "frequency_cm-1": 18, "speed_km_per_s": 2.5, "lifetime_ps": 1000, "percent_of_heat": 5.4}, {"branch": 1, "at": "q = (1/7, 0, 1/7)", "equivalent_wavevectors": 8, "frequency_cm-1": 37, "speed_km_per_s": 3.7, "lifetime_ps": 180, "percent_of_heat": 4.0}, {"branch": 2, "at": "q = (1/7, 0, 0)", "equivalent_wavevectors": 4, "frequency_cm-1": 30, "speed_km_per_s": 4.0, "lifetime_ps": 260, "percent_of_heat": 3.6}, {"branch": 3, "at": "q = (1/7, 0, 1/7)", "equivalent_wavevectors": 8, "frequency_cm-1": 80, "speed_km_per_s": 6.9, "lifetime_ps": 42, "percent_of_heat": 3.2}, {"branch": 3, "at": "q = (0, 0, 1/7)", "equivalent_wavevectors": 2, "frequency_cm-1": 62, "speed_km_per_s": 7.5, "lifetime_ps": 120, "percent_of_heat": 3.1}, {"branch": 3, "at": "q = (1/7, 1/7, 1/7)", "equivalent_wavevectors": 8, "frequency_cm-1": 90, "speed_km_per_s": 6.4, "lifetime_ps": 45, "percent_of_heat": 2.6}, {"branch": 3, "at": "q = (2/7, 1/7, 1/7)", "equivalent_wavevectors": 16, "frequency_cm-1": 122, "speed_km_per_s": 5.6, "lifetime_ps": 24, "percent_of_heat": 1.8}, {"branch": 1, "at": "q = (1/7, 1/7, 1/7)", "equivalent_wavevectors": 8, "frequency_cm-1": 51, "speed_km_per_s": 3.8, "lifetime_ps": 89, "percent_of_heat": 1.8}], "heat_capacity_weighted_anharmonic_linewidth_percent_of_frequency": 0.57, "cubic_forces_at_classical_thermal_displacements_percent_of_harmonic": 11, "four_phonon_percent_of_heat_carrying_phonons_scattering": 2, "tunnelling_percent_of_conductivity": 1}, "structure": {"cell": {"a": 6.286, "c": 5.988}, "sites": [["Pt", "4a", 0, 0, 0], ["Al", "4a", 0, 0, 0.4851], ["O", "8b", 0, 0.3013, 0.5044], ["O", "8b", 0, 0.3084, 0.9866]], "relaxed_in": "r²SCAN", "starting_structure": "a calculated one from the Open Quantum Materials Database"}, "ground_state": {"method": "r²SCAN", "program": "dft", "energy_above_hull_meV_per_atom": 13, "magnetic_order": "ferromagnetic"}, "notes_on_the_results": {"notes": ["The conductivity would be 2% higher without four-phonon scattering, and unchanged in the relaxation-time approximation.", "Our own correction for the longest sound waves, which phono3py's mesh samples poorly, gives 13% of the conductivity.", "By the fitted force constants, the lowest optical mode at Γ is 149 cm⁻¹, moving the atoms mostly perpendicular to c, with 100% of its kinetic energy on O (50% on O2 and 50% on O1); and the lowest mode of the waves that double the cell, at q = (1/2, 0, 1/2), is 109 cm⁻¹, moving the atoms mostly perpendicular to c, with 85% of its kinetic energy on Pt and 12% on O. A mode can be low because its atoms are heavy, so these shares needn't show which atom is held most loosely.", "A separate calculation of its harmonic spectrum, by frozen waves, found no imaginary mode at its own wavevectors.", "The remaining notes are on the crystal's structure and ground state.", "Spin–orbit coupling takes the ground state's density of states at the Fermi level from 0.13 to 0.17 per eV per atom."]}, "run_times": {"this_property": ["Drawing of randomly displaced supercells: 2 s on 4 vCPUs (AMD EPYC).", "r²SCAN single point, 122 runs (spin-polarised): from 15 s (36 atoms, 45 k-points) to 1.8 min (60 atoms, 96 k-points) on 16 vCPUs (AMD EPYC), summing to 76 min.", "phono3py and FourPhonon, phonon Boltzmann transport with three-phonon scattering and randomly sampled four-phonon processes, after a fit of force constants to given forces (12 atoms, 686 three-phonon q-points): 3.7 min on 16 vCPUs (AMD EPYC).", "Together these used 21 vCPU-hours."]}}